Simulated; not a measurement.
{"formula": "CsCaF3", "space_group": "Pm-3m", "property": "band gap under pressure", "method": {"name": "r²SCAN, from cells of slightly less and more volume with the shape and atoms relaxed, at 0 K", "program": "dft", "known_error": "In our tests of r²SCAN on nine mostly stiff crystals without moments, the gap's dE/d ln V was on average 1.0 eV from the measured one and its dE/dP 7 meV per GPa, though a soft crystal's error per GPa can be many times that."}, "notes": ["The remaining notes are on the crystal's structure and ground state.", "The gap of a halide in r²SCAN is typically 25 to 35% too narrow, by our tests."], "structure": {"cell": {"a": 4.517}, "sites": [["Cs", "1a", 0, 0, 0], ["Ca", "1b", 0.5, 0.5, 0.5], ["F", "3c", 0, 0.5, 0.5]], "relaxed_in": "r²SCAN", "starting_structure": "a calculated one from the Materials Project"}, "values": {"gap_slope_with_pressure_meV_per_GPa": 129, "gap_slope_with_log_volume_eV": -7.08, "least_direct_gap_slope_with_log_volume_eV": -6.36, "hydrostatic_bulk_modulus_GPa": 55.0}, "measured": ["The measured bulk modulus is 50.9 GPa, at room temperature, from the elastic constants (quoted by Vaitheeswaran et al., arXiv:1609.00541, 2016).", "Crystals usually soften as they warm, so a modulus that is measured at room temperature tends to lie below the true one at 0 K.", "Measured: bulk modulus 50.9 GPa (from measured elastic constants)."], "ground_state": {"method": "r²SCAN", "program": "dft", "energy_above_hull_meV_per_atom": 0, "band_gap_eV": 8.05, "magnetic_order": "none"}, "notes_on_the_results": {"notes": ["With 2% less and more volume (steps of 0.02 in ln V), and the shape and atoms relaxed, the pressure changes by +1.15 and −1.05 GPa, which is a bulk modulus of 55.0 GPa.", "The r²SCAN gap changes by +144 meV when squeezed and by −140 meV when stretched, so dE/d ln V is −7.08 eV and dE/dP is 128.9 meV per GPa.", "The least direct gap changes by +129 meV when squeezed and by −126 meV when stretched, so its dE/d ln V is −6.36 eV and its dE/dP is 115.8 meV per GPa."]}, "run_times": {"this_property": ["r²SCAN relaxation in a fixed cell, 3 runs (5 atoms, 500 k-points, 1 step): 6 s each on 4 vCPUs (AMD EPYC), summing to 18 s.", "r²SCAN single point with band energies, 3 runs (5 atoms, 5×5×5 k-mesh, bands at 20 k-points): 6 to 7 s each on 4 vCPUs (AMD EPYC), summing to 19 s.", "Together these used 2.5 vCPU-minutes."]}}